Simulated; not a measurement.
{"formula": "NaAu2", "space_group": "Fd-3m", "property": "surface energy and work function", "of": {"face": "(1 1 0)", "termination": "half a plane of Au, with NaAu at 1.39 Å beneath it as cut"}, "method": {"name": "r²SCAN on a slab", "program": "dft", "known_error": "In our r²SCAN tests, work functions were 0.2 eV too low on average and up to 0.7 (37 faces of 16 crystals), and five elements' mean surface energies within 21% of measurement; compounds' are untested."}, "notes": ["The surface stress is rough: in our test on one face of a metal, it went from 0.8 to 1.9 N/m with the mesh and the thickness.", "The cut leaves half of one plane on each side, and a face that ends in a whole plane can have very different values.", "The cut breaks 32.2 Na–Au (3.25 Å), 13.8 Au–Au (2.77 Å) and 4.6 Na–Na (3.40 Å) bonds per nm², for the two new faces together.", "The slab is bare and stoichiometric. A learned potential (PET-OMat) chose its cut and starting positions, from which r²SCAN relaxed it. A reconstruction may have been missed, and no other thickness was tried.", "The values leave out spin–orbit coupling."], "caution": "The crystal's structure or ground state is in some doubt; see the notes after the results.", "structure": {"origin_choice": 2, "cell": {"a": 7.846}, "sites": [["Na", "8a", 0.125, 0.125, 0.125], ["Au", "16d", 0.5, 0.5, 0.5]], "relaxed_in": "r²SCAN", "starting_structure": "a measured one from the Crystallography Open Database", "slab": {"atoms": 30, "thickness_A": 13.9, "surface_cell": {"a": 5.55, "b": 7.85, "gamma": 90.0}}}, "values": {"surface_energy_J_per_m2": 0.84, "work_function_eV": 4.01, "tensile_surface_stress_averaged_over_directions_N_per_m": 0.4, "outer_atoms_move_out_from_slab_middle_A": {"Au": -0.19}}, "ground_state": {"method": "r²SCAN", "program": "dft", "energy_above_hull_meV_per_atom": 0, "magnetic_order": "none"}, "notes_on_the_results": {"notes": ["Another cut of this face gives 0.86 J/m², as the mean of its two sides.", "The remaining notes are on the crystal's structure and ground state.", "Learned potentials relaxed some other structures of this formula and put them higher, and DFT didn't calculate them, so one may still be lower."]}, "run_times": {"this_property": ["The learned potential PET-OMat, first guess at the structure, which DFT may not use (6 atoms): 7 s on 4 vCPUs (Intel Xeon).", "The learned potential PET-OMat, screening and relaxations of candidate slabs, 3 runs (at most 112 atoms): from 35 s (1 face) to 1.8 min (7 faces) on 16 vCPUs, summing to 3.0 min.", "r²SCAN relaxation in a fixed cell, 7 runs (cell with vacuum, 4 steps): from 18 s (24 atoms, 49 k-points) to 90 s (36 atoms, 28 k-points) on 16 vCPUs, summing to 6.0 min.", "r²SCAN single point, 10 runs: from 8 s (18 atoms, 100 k-points, cell with vacuum) to 2.7 min (48 atoms, 49 k-points, cell with vacuum) on 16 vCPUs, summing to 12 min.", "r²SCAN single point, 3 runs (6 atoms): from 59 s (1,500 k-points) to 1.8 min (1,680 k-points) on 4 vCPUs (Intel Xeon), summing to 3.9 min.", "Together these used 5.9 vCPU-hours.", "These runs were for 7 cuts of its faces together."]}}